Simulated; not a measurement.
{"formula": "ZrAgAuZn", "space_group": "F-43m", "property": "Mössbauer parameters", "of": {"nucleus": "197Au"}, "method": {"name": "r²SCAN", "program": "dft", "known_error": "In our tests on ten salts, and no alloy, its splittings missed the measured ones by 0.4 mm/s on average, and by as much where they were small."}, "notes": ["The parameters are for atoms at rest. They are calculated with harder PAW data than usual. Velocities are for the γ ray of 77.3 keV.", "The line was fitted to shifts from −1.47 to +2.45 mm/s, so one outside that range may be further off.", "The values leave out spin–orbit coupling."], "structure": {"cell": {"a": 6.559}, "sites": [["Zr", "4a", 0, 0, 0], ["Ag", "4c", 0.25, 0.25, 0.25], ["Au", "4d", 0.75, 0.75, 0.75], ["Zn", "4b", 0.5, 0.5, 0.5]], "relaxed_in": "r²SCAN", "starting_structure": "a calculated one from the Alexandria database"}, "values": {"sites": {"Au": {"isomer_shift_mm_per_s": null, "quadrupole_splitting_mm_per_s": 0}}}, "ground_state": {"method": "r²SCAN", "program": "dft", "energy_above_hull_meV_per_atom": 82, "magnetic_order": "none"}, "notes_on_the_results": {"notes": ["At Au the isomer shift comes out as +4.95 mm/s.", "By Löwdin's projections, Au's d orbitals hold 9.58 electrons. These counts move charge from anions to cations, so they compare only between sites with like neighbours, and to about 0.03 electron.", "The isomer shift is against a source in Pt, from the density at the nucleus by a straight line that is fitted to the measured shifts of 12 sites. It misses those by nearly a fifth of their range, so the shift isn't given as a value."]}, "run_times": {"this_property": ["r²SCAN single point with electric field gradients, 2 runs (4 atoms, 800 eV cutoff): 79 s (18×18×18 k-mesh) and 2.2 min (24×24×24 k-mesh) on 4 vCPUs (Intel Xeon).", "r²SCAN single point (4 atoms, 14×14×14 k-mesh): 22 s on 4 vCPUs (Intel Xeon).", "Together these used 15 vCPU-minutes."]}}